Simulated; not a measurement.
{"material": "amorphous SiO₂/largely crystalline HfO₂ with an oxide layer of 50% Ca and 50% Na", "family": "dipole layers between amorphous silica and largely crystalline hafnia", "design": {"dopant": "Na", "codopant": "Ca", "share": 50}, "added_cations_1e14_per_cm2": {"Ca": 3.63, "Na": 3.63}, "method": "Learned potentials made this structure. NEP89 quenched the two films, and PET-MAD relaxed them, and then, with every mass set to 25 u, melted the middle of the stack at 5000 K, held it at 3200 K for 4.5 ps, cooled it to 1400 K in 9 ps and then to 100 K, and relaxed it. r²SCAN at 500 eV (PAW, Γ point, dipole correction) then relaxed it for up to 12 steps, towards 0.12 eV/Å. Atoms tagged 0 stayed where the potentials put them, and those tagged 2 moved as one body. The undoped stacks' and crystalline oxides' values were calculated beforehand in the DFT code, with the same PAW files. A threshold shift is the vacuum step of a blank, which is the same stack with a layer of HfO₂, less this stack's.", "check_against_measurements": "This method missed its check: for six elements, differences between mean shifts were 0.32 V off, where 0.25 was allowed and predicting no change gives 0.44. That supports a large change's direction, and not its size. The other quantities are unchecked. No measured shift was compared for Ca. No measured shift was compared for Na.", "limits": "There is no silicon channel, gate metal or fixed charge, and the layer was put at the interface by hand. The potentials have no explicit long-range electrostatics. PET-MAD's energies favour large dipoles more than r²SCAN's do, so it probably exaggerates differences between layers. The slab's free faces can set its gap. The melt's height is fixed by an assumed volume for each oxide, which the added thickness mostly repeats.", "note": "This is one small glass. Its step scatters from glass to glass by 0.6 to 1.2 V, depending on the layer, so only the mean of many is a prediction. A state's shares are as the DFT code divides it among the atoms, and another division would give other shares.", "zero_of_the_shifts": "The blank only adds HfO₂ to HfO₂, which should shift nothing, yet its vacuum step lies 0.26 ± 0.05 V from that of the stack with no layer, for an unknown cause. So the zero of these shifts is unsure by about that much, and those from the blank were mostly more negative than the measured ones.", "threshold_shift_of_all_cells_V": {"mean": -1.185, "standard_error": 0.087, "cells": 128, "mean_from_the_stack_with_no_layer": -0.92}, "r2SCAN": {"vacuum_step_hafnia_less_silica_eV": -0.799, "slab_gap_eV": 3.748, "highest_filled_state_shares": {"Si": 0.04, "O": 0.93, "Hf": 0.01, "Na": 0.02, "Ca": 0.0}, "lowest_empty_state_shares": {"Si": 0.0, "O": 0.4, "Hf": 0.6, "Na": 0.0, "Ca": 0.0}, "threshold_shift_V": -0.895, "largest_force_left_eV_per_angstrom": 0.049, "dopants": {"Ca": {"effective_coordination_number": 4.37, "oxygen_bond_angstrom": 2.34, "share_of_its_oxygens_on_Si": 0.5, "share_of_its_oxygens_on_Hf": 0.64}, "Na": {"effective_coordination_number": 4.23, "oxygen_bond_angstrom": 2.363, "share_of_its_oxygens_on_Si": 0.73, "share_of_its_oxygens_on_Hf": 0.47}}, "Si_O_Si_bridges": 42, "oxygens_on_one_Si": 12, "O_O_bonds": 0}, "structure_from_the_learned_potentials": {"cell_angstrom": [10.5, 10.5, 29.0], "elements": "Si O O O O O Si O O O O O Si Si O Si O O O Si O O O Si O Si Si Si O O Si Si O Si Si Si O O O Si Si O Si O O Si O O O O O Si O Si O O O O Si O Si O Si O O O O O O O O O O O O O O O Hf Hf O O O O O Hf Hf Hf Hf O O O O O O O Hf O Hf Hf O Hf O Hf Hf O O O O O Hf O O O O O O Hf O O O Hf O O Hf Hf O Hf O O Hf O Hf Hf O Hf O O O O O O Hf Hf O Na O Na Ca O O Ca O Ca Na O Ca Na", "tags": "11011111001111111000010010000111011000100000100000101010101000101110011111122212122121211121221121222221222111211212211212111112221221221112221111111111111111", "positions_angstrom": [[0.036, 2.979, 11.483], [0.399, 6.576, 11.753], [5.498, 1.942, 8.062], [4.756, 10.248, 11.36], [7.269, 1.503, 12.804], [3.522, 8.345, 9.946], [2.654, 7.025, 9.597], [2.53, 0.846, 12.381], [8.62, 5.064, 6.962], [3.021, 6.167, 8.268], [3.744, 7.056, 17.782], [6.656, 4.099, 11.664], [4.884, 8.753, 10.746], [6.375, 2.793, 12.75], [5.108, 7.75, 11.992], [6.12, 3.245, 15.761], [2.743, 8.35, 13.094], [2.45, 4.68, 6.059], [6.457, 4.384, 8.291], [3.416, 8.642, 6.523], [3.221, 0.674, 7.702], [8.044, 5.624, 9.706], [1.993, 8.897, 7.319], [6.089, 3.212, 7.24], [6.528, 4.665, 16.552], [8.752, 9.887, 7.584], [2.376, 6.126, 6.754], [6.188, 8.374, 8.074], [5.011, 3.895, 6.236], [2.212, 5.221, 13.204], [1.579, 5.438, 11.77], [3.953, 1.145, 11.644], [9.232, 0.253, 6.285], [8.043, 4.906, 11.221], [9.668, 7.02, 12.808], [0.744, 7.982, 7.846], [3.233, 3.182, 8.055], [9.786, 8.64, 7.757], [1.134, 7.626, 9.389], [7.53, 5.58, 8.078], [8.826, 3.444, 6.863], [0.48, 1.343, 7.902], [0.002, 1.269, 6.343], [3.533, 9.895, 5.493], [2.792, 6.018, 10.831], [3.462, 3.5, 6.455], [7.404, 2.807, 6.392], [4.726, 8.61, 7.456], [8.807, 0.345, 8.904], [3.287, 2.171, 5.549], [2.154, 8.413, 15.872], [3.953, 1.818, 8.604], [0.467, 2.43, 12.923], [2.821, 0.724, 6.096], [1.135, 4.077, 11.017], [9.991, 2.781, 5.936], [4.789, 2.308, 12.397], [9.069, 2.975, 8.405], [4.338, 8.152, 13.457], [6.768, 6.92, 7.656], [9.789, 1.638, 8.962], [0.836, 6.633, 6.915], [1.407, 1.262, 13.622], [7.237, 9.408, 7.41], [3.656, 1.682, 10.144], [10.456, 1.739, 10.422], [9.124, 3.716, 11.347], [3.229, 7.18, 5.842], [1.272, 0.677, 5.582], [8.435, 5.993, 12.398], [6.22, 3.641, 14.143], [6.097, 8.606, 9.675], [8.665, 3.582, 18.001], [3.233, 3.726, 17.994], [8.86, 1.762, 19.876], [10.05, 5.346, 23.458], [1.993, 5.351, 23.497], [7.561, 3.603, 21.689], [10.455, 0.106, 19.239], [0.845, 0.096, 23.078], [9.056, 0.132, 17.75], [10.087, 3.595, 21.501], [1.994, 8.845, 23.497], [4.225, 6.759, 14.307], [4.794, 5.357, 23.439], [2.093, 6.819, 14.658], [3.425, 8.85, 21.963], [10.101, 3.513, 19.432], [2.359, 5.532, 17.921], [4.0, 8.846, 19.751], [4.796, 1.857, 23.441], [1.048, 10.293, 17.47], [10.087, 7.097, 21.501], [4.836, 7.102, 21.48], [1.09, 8.923, 19.619], [3.635, 1.813, 19.886], [8.678, 5.353, 21.985], [1.116, 7.193, 17.874], [8.677, 1.853, 21.985], [0.845, 7.098, 23.08], [7.563, 7.105, 21.69], [6.086, 0.105, 23.073], [4.795, 8.855, 23.437], [7.912, 8.817, 17.741], [0.846, 3.597, 23.08], [2.307, 0.097, 21.679], [4.835, 3.6, 21.484], [5.991, 2.141, 18.973], [8.85, 5.416, 19.883], [3.582, 5.456, 19.858], [6.087, 3.604, 23.072], [6.589, 10.245, 18.407], [0.804, 5.103, 19.181], [7.235, 5.355, 23.502], [0.784, 1.994, 18.965], [2.309, 3.6, 21.682], [10.05, 8.854, 23.457], [2.384, 8.85, 17.887], [6.05, 5.131, 19.333], [1.996, 1.847, 23.497], [4.674, 2.641, 16.019], [6.087, 7.105, 23.069], [3.756, 10.456, 17.669], [0.038, 7.025, 14.221], [4.947, 6.974, 19.364], [7.636, 5.398, 18.121], [8.965, 6.95, 17.77], [3.426, 1.85, 21.965], [7.237, 1.856, 23.507], [7.559, 0.107, 21.691], [4.627, 3.578, 19.365], [7.234, 8.856, 23.503], [3.425, 5.352, 21.965], [4.846, 0.254, 19.281], [2.306, 7.1, 21.678], [8.677, 8.856, 21.984], [8.977, 8.802, 19.689], [2.155, 1.726, 14.933], [2.139, 5.352, 15.978], [4.834, 0.103, 21.484], [10.054, 1.847, 23.454], [10.085, 0.094, 21.498], [10.284, 7.12, 19.355], [7.712, 1.634, 18.045], [7.218, 2.095, 16.187], [5.701, 6.876, 15.903], [0.481, 10.461, 13.773], [4.688, 5.392, 12.35], [7.499, 9.901, 13.696], [5.263, 9.258, 14.143], [6.474, 7.354, 18.093], [0.951, 9.22, 12.015], [8.118, 8.988, 15.814], [10.473, 9.245, 15.582], [4.36, 0.433, 15.372], [9.235, 8.54, 12.559], [2.383, 1.767, 17.21], [3.186, 3.72, 14.716]]}, "structure_after_r2SCAN": {"cell_angstrom": [10.5, 10.5, 29.0], "elements": "Si O O O O O Si O O O O O Si Si O Si O O O Si O O O Si O Si Si Si O O Si Si O Si Si Si O O O Si Si O Si O O Si O O O O O Si O Si O O O O Si O Si O Si O O O O O O O O O O O O O O O Hf Hf O O O O O Hf Hf Hf Hf O O O O O O O Hf O Hf Hf O Hf O Hf Hf O O O O O Hf O O O O O O Hf O O O Hf O O Hf Hf O Hf O O Hf O Hf Hf O Hf O O O O O O Hf Hf O Na O Na Ca O O Ca O Ca Na O Ca Na", "tags": "11011111001111111000010010000111011000100000100000101010101000101110011111122212122121211121221121222221222111211212211212111112221221221112221111111111111111", "positions_angstrom": [[0.101, 2.965, 11.456], [0.362, 6.452, 11.667], [5.498, 1.942, 8.062], [4.784, 10.239, 11.314], [7.341, 1.414, 12.614], [3.536, 8.346, 9.922], [2.662, 7.03, 9.595], [2.582, 0.845, 12.382], [8.62, 5.064, 6.962], [3.021, 6.167, 8.268], [3.706, 6.933, 17.644], [6.72, 4.013, 11.499], [4.895, 8.736, 10.733], [6.474, 2.724, 12.603], [5.104, 7.727, 11.973], [6.186, 3.222, 15.568], [2.702, 8.327, 13.0], [2.45, 4.68, 6.059], [6.457, 4.384, 8.291], [3.416, 8.642, 6.523], [3.221, 0.674, 7.702], [8.089, 5.626, 9.666], [1.993, 8.897, 7.319], [6.089, 3.212, 7.24], [6.572, 4.636, 16.366], [8.752, 9.887, 7.584], [2.376, 6.126, 6.754], [6.188, 8.374, 8.074], [5.011, 3.895, 6.236], [2.197, 5.171, 13.156], [1.597, 5.379, 11.71], [3.989, 1.132, 11.623], [9.232, 0.253, 6.285], [8.082, 4.883, 11.16], [9.646, 6.991, 12.693], [0.744, 7.982, 7.846], [3.233, 3.182, 8.055], [9.786, 8.64, 7.757], [1.142, 7.642, 9.391], [7.53, 5.58, 8.078], [8.826, 3.444, 6.863], [0.48, 1.343, 7.902], [0.002, 1.269, 6.343], [3.533, 9.895, 5.493], [2.808, 6.023, 10.818], [3.462, 3.5, 6.455], [7.404, 2.807, 6.392], [4.726, 8.61, 7.456], [8.807, 0.345, 8.904], [3.287, 2.171, 5.549], [2.074, 8.357, 15.804], [3.953, 1.818, 8.604], [0.523, 2.432, 12.904], [2.821, 0.724, 6.096], [1.242, 3.996, 10.941], [9.991, 2.781, 5.936], [4.864, 2.281, 12.338], [9.069, 2.975, 8.405], [4.282, 8.143, 13.41], [6.768, 6.92, 7.656], [9.789, 1.638, 8.962], [0.836, 6.633, 6.915], [1.412, 1.214, 13.577], [7.237, 9.408, 7.41], [3.645, 1.67, 10.136], [10.457, 1.713, 10.42], [9.229, 3.767, 11.34], [3.229, 7.18, 5.842], [1.272, 0.677, 5.582], [8.38, 5.985, 12.343], [6.429, 3.607, 13.972], [6.113, 8.58, 9.674], [8.579, 3.484, 17.886], [3.182, 3.62, 17.826], [8.747, 1.653, 19.744], [9.954, 5.24, 23.327], [1.897, 5.246, 23.366], [7.465, 3.498, 21.558], [10.35, -0.009, 19.155], [0.749, -0.01, 22.947], [9.001, 0.034, 17.607], [9.992, 3.49, 21.37], [1.898, 8.739, 23.366], [4.162, 6.751, 14.256], [4.699, 5.252, 23.308], [2.025, 6.782, 14.585], [3.33, 8.744, 21.832], [10.004, 3.409, 19.314], [2.288, 5.427, 17.816], [3.905, 8.739, 19.607], [4.7, 1.751, 23.31], [0.991, 10.201, 17.419], [9.991, 6.992, 21.37], [4.74, 6.996, 21.35], [1.003, 8.825, 19.544], [3.554, 1.708, 19.746], [8.582, 5.248, 21.854], [1.088, 7.102, 17.817], [8.582, 1.748, 21.854], [0.75, 6.992, 22.949], [7.467, 7.0, 21.559], [5.99, -0.0, 22.942], [4.699, 8.749, 23.306], [7.85, 8.73, 17.589], [0.751, 3.491, 22.949], [2.211, -0.008, 21.548], [4.739, 3.495, 21.354], [5.89, 2.04, 18.78], [8.764, 5.325, 19.754], [3.495, 5.348, 19.725], [5.992, 3.499, 22.941], [6.526, 10.154, 18.259], [0.71, 4.983, 19.037], [7.139, 5.249, 23.371], [0.688, 1.885, 18.912], [2.214, 3.495, 21.552], [9.954, 8.748, 23.326], [2.331, 8.761, 17.824], [5.961, 5.016, 19.145], [1.901, 1.741, 23.366], [4.711, 2.689, 15.756], [5.992, 6.999, 22.939], [3.698, 10.378, 17.545], [-0.006, 7.029, 14.108], [4.877, 6.858, 19.24], [7.589, 5.322, 17.983], [8.924, 6.874, 17.631], [3.331, 1.744, 21.834], [7.142, 1.751, 23.376], [7.463, 0.001, 21.56], [4.544, 3.468, 19.227], [7.139, 8.751, 23.372], [3.33, 5.247, 21.834], [4.787, 0.157, 19.149], [2.211, 6.995, 21.547], [8.581, 8.75, 21.853], [8.89, 8.714, 19.561], [2.105, 1.628, 14.933], [2.014, 5.308, 15.881], [4.738, -0.002, 21.353], [9.959, 1.741, 23.323], [9.99, -0.012, 21.367], [10.207, 7.022, 19.24], [7.64, 1.534, 17.901], [7.213, 2.022, 16.04], [5.506, 6.782, 15.934], [0.466, 10.424, 13.647], [4.778, 5.335, 12.442], [7.452, 9.826, 13.564], [5.188, 9.276, 14.074], [6.426, 7.274, 18.01], [0.926, 9.183, 11.895], [8.067, 8.92, 15.665], [10.434, 9.277, 15.509], [4.341, 0.477, 15.297], [9.239, 8.503, 12.366], [2.257, 1.646, 17.197], [3.035, 3.666, 14.702]]}, "run_times": ["melt and quench of 2 cells with the learned potential PET-MAD, 64 runs (158 atoms): 2,185 to 5,118 s each on 4 vCPUs (AMD EPYC, Intel Xeon).", "r²SCAN relaxation, 128 runs (158 atoms): 114 to 1,376 s each on 16 vCPUs (AMD EPYC, Intel Xeon).", "HSE06 single point, 4 runs (158 atoms): 381 to 628 s each on 16 vCPUs (AMD EPYC)."]}